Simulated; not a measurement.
{"material": "ScNi on 4H-SiC(000-1)", "family": "contacts to silicon carbide", "design": {"semiconductor": "4H-SiC", "face": "(000-1)", "contact": "ScNi"}, "name": "ScNi on 4H-SiC(000-1)", "semiconductor": "4H-SiC", "semiconductor_face": "(000-1)", "contact": "ScNi", "contact_structure": "relaxed from COD 1523178", "contact_space_group": "Pm-3m", "spin": "none, so any magnetic order is left out", "terminating_element": null, "segregated_element": null, "method": "Periodic cells of alternating semiconductor and contact, each with two interfaces and its own orientation of the contact, which takes the strain. The learned potential PET-MAD chose each cell's endings and arrangement. Our DFT code then relaxed all but the semiconductor's middle in r²SCAN (PAW, 480 eV). A barrier joins r²SCAN's Fermi level to the bulk's HSE06 band edges through the electrostatic potential in that middle, with spin–orbit coupling in the valence edge. It is the named face's, and the interface energy is the mean of that face's and the opposite one's. The interface energy is against the bulk semiconductor and the strained contact, whose strain energy is the learned potential's, at the chemical potentials given, which are in the middle of any range that is left free, and against the pure element for any added atoms. That with no reservoir has each cell at the potentials that favour it least, of those that the two crystals allow. A relaxation has settled once its forces are under 0.12 eV/Å and the next step promises under 0.03 eV, or once they are under 0.35 eV/Å and two steps have gained under 0.03 eV.", "check_against_measurements": {"summary": "This method failed its comparison with measurements on such contacts. Against 8 published barriers of cleanly laid or reacted contacts on bare 6H-SiC, it was 0.39 eV off (root mean square), and 0.18 eV too high on average. Seven more, on oxygen-covered 3C-SiC, were 0.71 eV too low. Over all 15, the difference between two contacts was 0.51 eV off, which is worse than the 0.41 eV of predicting none, and had the right sign in only 12 of 23 pairs that differ by 0.2 eV or more. Most compounds, and interface energies, are unchecked. The calculated gaps are 0.11 to 0.14 eV under the measured ones in Hara's thesis (Kyoto University). So these values are this method's, and aren't known to be a real contact's.", "properties": {}}, "notes": ["on this polar face the barrier is rough, as the potential's slope in the semiconductor's middle is followed in a straight line to the face", "every interface is clean and at 0 K; the search lets the outer 3 to 4 Å of each crystal mix, which for a reactive metal can take up most or all of the contact, as that may be only 11 Å thick", "the search is short and can miss the lowest arrangement, and the barriers have no image lowering or band bending", "the k-mesh is shifted to leave out the zone's centre, so states at a band's very edge aren't sampled; a negative barrier means that the Fermi level lies in the band, and its size is rough", "VASP supplied the band edges' small steps from the k-mesh to the true extrema, and the spin–orbit shift", "the search could add or remove outer atoms, so the element that meets the contact needn't be the one that usually ends this face"], "caution": "Some of these results are doubtful; see the notes after them.", "electron_barrier_eV": 1.12, "hole_barrier_eV": 2.02, "hse06_band_gap_eV": 3.14, "interface_energy_J_per_m2": 0.84, "interface_energy_with_no_reservoir_J_per_m2": 1.28, "values_are": "means over the cells", "cells_without_a_result": 0, "barrier_standard_error_eV": 0.27, "barrier_standard_error_is": "from the 0.27 eV by which such a contact's cells usually scatter", "chemical_potentials_against_the_elements_eV": {"Si": -0.36, "C": -0.36, "Sc": -0.49, "Ni": -0.49}, "cells": [{"contact_face": "(110)", "contact_strains_percent": [6.9, -4.2], "area_angstrom2": 57.4, "formula": "C63Ni24Sc29Si65", "electron_barrier_eV": 1.12, "hole_barrier_eV": 2.02, "interface_energy_J_per_m2": 0.84, "rough_electron_barrier_at_the_opposite_face_eV": 1.13, "k_mesh": [6, 4, 1], "largest_force_eV_per_angstrom": 0.109, "relaxation_settled": true, "thickest_mixed_layer_angstrom": 1.7, "contact_atoms": 53, "contact_atoms_over_3.6_angstrom_from_the_semiconductors": 32, "structure_from_the_learned_potential": {"lattice_angstrom": [[4.614, 2.664, 0.0], [-7.689, 7.991, 0.0], [-1.499, -1.129, 38.432]], "species": ["Ni", "Ni", "Sc", "Ni", "Sc", "Ni", "Sc", "Sc", "Si", "Ni", "Sc", "Sc", "Sc", "Ni", "Sc", "Ni", "Si", "Si", "Si", "Si", "Si", "Si", "Si", "C", "C", "C", "C", "C", "C", "C", "Si", "Si", "Si", "Si", "Si", "Si", "Si", "C", "C", "C", "C", "C", "C", "C", "Si", "Si", "Si", "Si", "Si", "Si", "Si", "C", "C", "C", "C", "C", "C", "C", "Si", "Si", "Si", "Si", "Si", "Si", "Si", "C", "C", "C", "C", "C", "C", "C", "Si", "Si", "Si", "Si", "Si", "Si", "Si", "C", "C", "C", "C", "C", "C", "C", "Si", "Si", "Si", "Si", "Si", "Si", "Si", "C", "C", "C", "C", "C", "C", "C", "Si", "Si", "Si", "Si", "Si", "Si", "Si", "C", "C", "C", "C", "C", "C", "C", "Si", "Si", "Si", "Si", "Si", "Si", "Si", "C", "C", "C", "C", "C", "C", "C", "Si", "Si", "Si", "Si", "Si", "Si", "Si", "C", "C", "C", "C", "C", "C", "C", "Ni", "Sc", "Sc", "Sc", "Sc", "Sc", "Si", "Ni", "Ni", "Sc", "Sc", "Sc", "Sc", "Ni", "Ni", "Ni", "Ni", "Ni", "Ni", "Sc", "Sc", "Sc", "Sc", "Ni", "Ni", "Ni", "Ni", "Sc", "Sc", "Sc", "Sc", "Ni", "Ni", "Ni", "Ni", "Sc", "Sc", "Sc", "Sc"], "cartesian_positions_angstrom": [[2.256, 3.573, -15.16], [-7.041, 7.574, -15.154], [-1.114, 7.763, -15.156], [-0.845, 4.901, -14.977], [0.038, 2.135, -15.054], [-3.338, 6.508, -14.667], [-4.731, 8.9, -14.87], [-2.989, 3.436, -14.504], [-4.216, 5.4, -12.796], [-4.435, 7.647, -12.707], [-2.314, 9.242, -12.688], [3.071, 3.463, -12.642], [-0.044, 3.7, -12.55], [1.252, 1.329, -12.509], [-1.587, 6.18, -12.53], [-3.079, 3.55, -11.893], [-4.61, 8.004, -10.486], [1.521, 2.577, -10.444], [0.066, 0.058, -10.418], [-1.589, 2.672, -10.376], [0.012, 5.336, -10.35], [-1.494, 8.012, -10.353], [-3.141, 5.321, -10.324], [3.061, 3.537, -9.845], [-0.006, 3.535, -9.823], [-3.06, 8.907, -9.816], [-1.56, 6.21, -9.806], [-6.113, 8.87, -9.705], [-4.613, 6.248, -9.701], [-3.095, 3.559, -9.679], [3.074, 3.543, -7.907], [-3.069, 8.892, -7.892], [0.001, 3.545, -7.892], [-1.545, 6.221, -7.87], [-6.139, 8.875, -7.848], [-4.616, 6.231, -7.837], [-3.079, 3.555, -7.825], [-0.008, 1.775, -7.276], [1.539, 4.428, -7.269], [-4.604, 9.774, -7.26], [-1.53, 4.443, -7.258], [-3.071, 7.117, -7.255], [-0.009, 7.106, -7.245], [-6.157, 7.105, -7.236], [-0.005, 1.777, -5.361], [-6.156, 7.106, -5.345], [-4.608, 9.771, -5.356], [-0.005, 7.106, -5.345], [-3.073, 7.111, -5.351], [1.54, 4.433, -5.357], [-1.533, 4.443, -5.35], [1.537, 0.894, -4.729], [-4.612, 6.22, -4.724], [-3.077, 8.881, -4.719], [-3.075, 3.551, -4.731], [-1.539, 6.217, -4.721], [3.076, 3.552, -4.726], [0.001, 3.551, -4.728], [1.538, 0.888, -2.832], [-4.614, 6.215, -2.832], [-3.076, 8.879, -2.832], [-3.076, 3.552, -2.832], [-1.538, 6.215, -2.832], [3.076, 3.552, -2.832], [0.0, 3.552, -2.832], [-4.614, 7.991, -2.209], [-3.076, 5.327, -2.209], [-1.538, 7.991, -2.209], [-1.538, 2.664, -2.209], [0.0, 5.327, -2.209], [0.0, 0.0, -2.209], [1.538, 2.664, -2.209], [-4.614, 7.991, -0.315], [-3.076, 5.327, -0.315], [-1.538, 7.991, -0.315], [-1.538, 2.664, -0.315], [0.0, 5.327, -0.315], [0.0, 0.0, -0.315], [1.538, 2.664, -0.315], [1.538, 0.888, 0.315], [-4.614, 6.215, 0.315], [-3.076, 8.879, 0.315], [-3.076, 3.552, 0.315], [-1.538, 6.215, 0.315], [3.076, 3.552, 0.315], [0.0, 3.552, 0.315], [1.538, 0.888, 2.203], [-4.614, 6.215, 2.203], [-3.076, 8.879, 2.203], [-3.076, 3.552, 2.203], [-1.538, 6.215, 2.203], [3.076, 3.552, 2.203], [0.0, 3.552, 2.203], [0.0, 1.776, 2.826], [-6.152, 7.103, 2.826], [-4.614, 9.767, 2.826], [0.0, 7.103, 2.826], [-3.076, 7.103, 2.826], [1.538, 4.44, 2.826], [-1.538, 4.44, 2.826], [-0.0, 1.777, 4.718], [-6.152, 7.102, 4.717], [-4.613, 9.766, 4.719], [0.001, 7.101, 4.718], [-3.075, 7.102, 4.719], [1.537, 4.438, 4.721], [-1.539, 4.44, 4.72], [1.534, 0.889, 5.349], [-4.613, 6.21, 5.347], [-3.076, 8.878, 5.355], [-3.075, 3.547, 5.361], [-1.536, 6.214, 5.358], [3.077, 3.553, 5.358], [-0.003, 3.553, 5.361], [-4.618, 6.207, 7.224], [-3.074, 3.551, 7.241], [1.534, 0.883, 7.225], [-1.536, 6.216, 7.239], [0.001, 3.558, 7.24], [3.082, 3.55, 7.236], [-3.082, 8.869, 7.237], [-4.632, 7.98, 7.836], [-3.07, 5.32, 7.856], [-1.536, 7.986, 7.863], [1.54, 2.668, 7.852], [0.003, 5.328, 7.885], [-1.533, 2.663, 7.88], [-0.0, -0.004, 7.868], [-3.097, 5.353, 9.738], [-4.654, 7.94, 9.722], [-1.575, 8.013, 9.762], [1.565, 2.667, 9.724], [-0.002, 5.366, 9.778], [-1.52, 2.675, 9.763], [-7.651, 7.95, 9.76], [-3.138, 8.835, 10.336], [-4.621, 6.2, 10.387], [-1.552, 6.237, 10.432], [1.55, 0.9, 10.403], [-3.073, 3.577, 10.455], [3.1, 3.538, 10.442], [0.015, 3.566, 10.452], [-3.129, 7.127, 11.784], [1.547, 4.461, 12.07], [-1.651, 4.53, 12.064], [0.104, 1.73, 11.983], [-4.516, 9.573, 12.032], [-0.249, 7.397, 12.196], [-2.472, 8.451, 13.532], [-2.588, 3.733, 14.521], [1.402, 2.567, 13.994], [-3.088, 6.115, 14.561], [-5.866, 7.891, 14.619], [-0.036, 4.861, 14.716], [3.408, 4.247, 14.722], [-3.944, 9.75, 14.636], [-0.802, 7.573, 14.85], [1.481, 4.531, 16.954], [-0.101, 0.527, 16.866], [-1.66, 5.858, 16.919], [-4.747, 6.869, 16.79], [-0.916, 3.285, 17.082], [2.107, 2.046, 16.735], [-3.925, 4.382, 16.899], [-2.615, 8.454, 16.645], [0.695, 2.507, 19.078], [-3.89, 9.22, 18.977], [-2.353, 3.882, 19.167], [-1.012, 7.775, 18.898], [3.012, 3.823, 19.12], [-6.2, 7.852, 18.832], [-0.007, 5.22, 19.156], [-3.305, 6.466, 19.074], [-0.082, 0.511, 21.177], [-4.513, 7.159, 21.448], [1.524, 4.46, 21.352], [-1.73, 5.83, 21.023], [2.231, 1.707, 21.185], [-2.276, 8.636, 21.089], [-0.839, 3.262, 21.332], [-4.023, 4.44, 21.444]]}, "structure_relaxed_in_r2scan": {"lattice_angstrom": [[4.614, 2.664, 0.0], [-7.689, 7.991, 0.0], [-1.56, -1.096, 38.447]], "species": ["Ni", "Ni", "Sc", "Ni", "Sc", "Ni", "Sc", "Sc", "Si", "Ni", "Sc", "Sc", "Sc", "Ni", "Sc", "Ni", "Si", "Si", "Si", "Si", "Si", "Si", "Si", "C", "C", "C", "C", "C", "C", "C", "Si", "Si", "Si", "Si", "Si", "Si", "Si", "C", "C", "C", "C", "C", "C", "C", "Si", "Si", "Si", "Si", "Si", "Si", "Si", "C", "C", "C", "C", "C", "C", "C", "Si", "Si", "Si", "Si", "Si", "Si", "Si", "C", "C", "C", "C", "C", "C", "C", "Si", "Si", "Si", "Si", "Si", "Si", "Si", "C", "C", "C", "C", "C", "C", "C", "Si", "Si", "Si", "Si", "Si", "Si", "Si", "C", "C", "C", "C", "C", "C", "C", "Si", "Si", "Si", "Si", "Si", "Si", "Si", "C", "C", "C", "C", "C", "C", "C", "Si", "Si", "Si", "Si", "Si", "Si", "Si", "C", "C", "C", "C", "C", "C", "C", "Si", "Si", "Si", "Si", "Si", "Si", "Si", "C", "C", "C", "C", "C", "C", "C", "Ni", "Sc", "Sc", "Sc", "Sc", "Sc", "Si", "Ni", "Ni", "Sc", "Sc", "Sc", "Sc", "Ni", "Ni", "Ni", "Ni", "Ni", "Ni", "Sc", "Sc", "Sc", "Sc", "Ni", "Ni", "Ni", "Ni", "Sc", "Sc", "Sc", "Sc", "Ni", "Ni", "Ni", "Ni", "Sc", "Sc", "Sc", "Sc"], "cartesian_positions_angstrom": [[2.47, 3.581, -15.216], [-7.053, 7.644, -15.121], [-1.057, 7.741, -15.17], [-0.792, 4.885, -15.047], [0.176, 2.189, -15.053], [-3.282, 6.524, -14.669], [-4.65, 8.853, -14.87], [-2.926, 3.409, -14.521], [-4.165, 5.372, -12.863], [-4.281, 7.653, -12.671], [-2.174, 9.287, -12.749], [3.101, 3.413, -12.671], [-0.05, 3.705, -12.554], [1.273, 1.365, -12.526], [-1.595, 6.224, -12.53], [-3.068, 3.522, -11.908], [-4.616, 8.004, -10.467], [1.517, 2.582, -10.44], [0.054, 0.039, -10.422], [-1.587, 2.656, -10.389], [-0.018, 5.324, -10.367], [-1.548, 8.018, -10.367], [-3.164, 5.321, -10.356], [3.058, 3.534, -9.828], [-0.014, 3.528, -9.81], [-3.088, 8.906, -9.759], [-1.582, 6.21, -9.808], [-6.127, 8.867, -9.698], [-4.639, 6.231, -9.708], [-3.11, 3.553, -9.703], [3.067, 3.541, -7.903], [-3.083, 8.893, -7.872], [-0.011, 3.543, -7.893], [-1.561, 6.218, -7.878], [-6.149, 8.876, -7.846], [-4.63, 6.226, -7.846], [-3.094, 3.551, -7.841], [-0.016, 1.775, -7.263], [1.528, 4.429, -7.266], [-4.618, 9.776, -7.239], [-1.545, 4.44, -7.26], [-3.083, 7.11, -7.244], [-0.021, 7.101, -7.244], [-6.164, 7.105, -7.223], [-0.009, 1.776, -5.359], [-6.158, 7.104, -5.342], [-4.616, 9.772, -5.349], [-0.01, 7.102, -5.348], [-3.078, 7.107, -5.349], [1.534, 4.433, -5.359], [-1.54, 4.441, -5.356], [1.532, 0.892, -4.722], [-4.616, 6.215, -4.72], [-3.082, 8.88, -4.716], [-3.079, 3.549, -4.729], [-1.543, 6.214, -4.72], [3.071, 3.554, -4.722], [-0.005, 3.551, -4.726], [1.538, 0.888, -2.832], [-4.614, 6.215, -2.832], [-3.076, 8.879, -2.832], [-3.076, 3.552, -2.832], [-1.538, 6.215, -2.832], [3.076, 3.552, -2.832], [0.0, 3.552, -2.832], [-4.614, 7.991, -2.209], [-3.076, 5.327, -2.209], [-1.538, 7.991, -2.209], [-1.538, 2.664, -2.209], [0.0, 5.327, -2.209], [0.0, 0.0, -2.209], [1.538, 2.664, -2.209], [-4.614, 7.991, -0.315], [-3.076, 5.327, -0.315], [-1.538, 7.991, -0.315], [-1.538, 2.664, -0.315], [0.0, 5.327, -0.315], [0.0, 0.0, -0.315], [1.538, 2.664, -0.315], [1.538, 0.888, 0.315], [-4.614, 6.215, 0.315], [-3.076, 8.879, 0.315], [-3.076, 3.552, 0.315], [-1.538, 6.215, 0.315], [3.076, 3.552, 0.315], [0.0, 3.552, 0.315], [1.538, 0.888, 2.203], [-4.614, 6.215, 2.203], [-3.076, 8.879, 2.203], [-3.076, 3.552, 2.203], [-1.538, 6.215, 2.203], [3.076, 3.552, 2.203], [0.0, 3.552, 2.203], [0.0, 1.776, 2.826], [-6.152, 7.103, 2.826], [-4.614, 9.767, 2.826], [0.0, 7.103, 2.826], [-3.076, 7.103, 2.826], [1.538, 4.44, 2.826], [-1.538, 4.44, 2.826], [-0.004, 1.776, 4.719], [-6.154, 7.101, 4.718], [-4.616, 9.765, 4.72], [-0.001, 7.1, 4.719], [-3.077, 7.101, 4.72], [1.535, 4.437, 4.722], [-1.542, 4.439, 4.722], [1.53, 0.889, 5.346], [-4.615, 6.21, 5.345], [-3.078, 8.877, 5.353], [-3.078, 3.546, 5.357], [-1.538, 6.213, 5.354], [3.073, 3.551, 5.356], [-0.006, 3.552, 5.359], [-4.622, 6.207, 7.23], [-3.08, 3.549, 7.246], [1.529, 0.88, 7.229], [-1.54, 6.215, 7.244], [-0.006, 3.557, 7.248], [3.076, 3.549, 7.242], [-3.086, 8.868, 7.242], [-4.637, 7.98, 7.835], [-3.074, 5.32, 7.853], [-1.54, 7.986, 7.863], [1.532, 2.666, 7.852], [-0.003, 5.328, 7.887], [-1.541, 2.66, 7.88], [-0.006, -0.006, 7.864], [-3.1, 5.344, 9.742], [-4.661, 7.948, 9.727], [-1.573, 8.014, 9.765], [1.549, 2.666, 9.732], [-0.009, 5.356, 9.793], [-1.536, 2.669, 9.773], [-7.668, 7.952, 9.761], [-3.14, 8.836, 10.337], [-4.613, 6.203, 10.384], [-1.562, 6.231, 10.43], [1.533, 0.901, 10.404], [-3.081, 3.57, 10.454], [3.083, 3.53, 10.437], [0.0, 3.553, 10.448], [-3.14, 7.143, 11.805], [1.538, 4.477, 12.114], [-1.625, 4.513, 12.085], [0.084, 1.725, 11.994], [-4.519, 9.577, 12.03], [-0.261, 7.355, 12.162], [-2.476, 8.456, 13.537], [-2.511, 3.741, 14.655], [1.468, 2.613, 13.985], [-3.105, 6.107, 14.543], [-5.799, 7.904, 14.589], [0.003, 4.922, 14.711], [3.523, 4.299, 14.739], [-3.886, 9.821, 14.61], [-0.809, 7.542, 14.828], [1.526, 4.539, 16.938], [-0.068, 0.563, 16.886], [-1.717, 5.842, 16.879], [-4.714, 6.867, 16.817], [-0.903, 3.319, 17.083], [2.159, 2.052, 16.705], [-3.962, 4.385, 16.914], [-2.572, 8.461, 16.609], [0.731, 2.514, 19.06], [-3.864, 9.188, 18.964], [-2.352, 3.855, 19.173], [-1.043, 7.781, 18.914], [3.036, 3.84, 19.105], [-6.191, 7.852, 18.844], [-0.029, 5.224, 19.155], [-3.3, 6.465, 19.077], [-0.027, 0.56, 21.182], [-4.504, 7.149, 21.498], [1.57, 4.502, 21.313], [-1.742, 5.809, 21.038], [2.308, 1.728, 21.19], [-2.288, 8.64, 21.112], [-0.783, 3.268, 21.336], [-4.035, 4.446, 21.458]]}}], "notes_on_the_results": {"notes": ["in its cell the two crystals have mixed, so the interface isn't abrupt: the barrier there is that of the mixed layer found, and not of the contact's own crystal and face, and the interface energy includes the heat of that reaction, as far as this thin cell and short search let it go", "the search could add or remove atoms at the chemical potentials given, as if from a reservoir, and the interface energy includes what that gained; had the two crystals been their only source, with pure elements left over, the same cells would give 1.28 J/m², or less if those elements reacted in turn"]}, "run_times": ["structure search with the learned potential PET-MAD, 3 runs (156 to 196 atoms): 617 to 877 s each on 16 vCPUs (AMD EPYC, Intel Xeon).", "r²SCAN relaxation in our DFT code (181 atoms): 555 s on 16 vCPUs (Intel Xeon).", "r²SCAN single point in our DFT code (181 atoms): 1,625 s on 16 vCPUs (AMD EPYC)."]}